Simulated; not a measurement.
{"formula": "La2CoIr3As4", "space_group": "P-4m2", "property": "plasma frequency and Fermi velocity", "method": {"name": "r²SCAN", "program": "The DFT code and BoltzTraP2 26.3.1", "known_error": "In our tests on 28 metals, its plasma frequencies missed the measured ones by 13% in the median and were mostly too high, most of all in the magnets Fe and FeSn, at 1.7 and 2.6 times the measured."}, "notes": ["BoltzTraP2 interpolated the bands from 957 irreducible k-points. The sums over the Fermi surface are at 300 K, without spin–orbit coupling. The plasma frequency is Drude's, unscreened. All electrons are taken to have one mean free path λ, which isn't calculated. Correlations that make electrons heavier are left out.", "These are the figures of the magnetic order that is given, and can change much with that order.", "The remaining notes are on the crystal's structure and ground state.", "r²SCAN puts the magnetic metals Cr, Fe and Co too low in energy beside many of their compounds, so one that has been made can seem unstable, most of all where that element is among its competing phases.", "r²SCAN can give a metal moments that are too large, or that the real one lacks, and can choose the wrong order."], "structure": {"cell": {"a": 4.362, "c": 9.753}, "sites": [["La", "2g", 0, 0.5, 0.2526], ["Co", "1a", 0, 0, 0], ["Ir", "1b", 0.5, 0.5, 0], ["Ir", "2g", 0, 0.5, 0.6157], ["As", "1c", 0.5, 0.5, 0.5], ["As", "1d", 0, 0, 0.5], ["As", "2g", 0, 0.5, 0.8725]], "relaxed_in": "r²SCAN", "starting_structure": "a calculated one from the Alexandria database"}, "values": {"plasma_frequency_eV": 2.41, "rms_fermi_velocity_1e5_m_per_s": 3.04, "resistivity_times_mean_free_path_1e-16_ohm_m2": 29.6, "lowest_plasma_frequency_eV": 2.1, "highest_plasma_frequency_eV": 2.55, "resistivity_times_mean_free_path_along_best_axis_1e-16_ohm_m2": 27.4, "resistivity_times_mean_free_path_along_worst_axis_1e-16_ohm_m2": 35.3}, "ground_state": {"method": "r²SCAN", "program": "dft", "energy_above_hull_meV_per_atom": 39, "magnetic_order": "antiferromagnetic"}, "notes_on_the_results": {"notes": ["The plasma frequency is 2.55 eV in the ab plane and 2.10 along c, with a root mean square of 2.41. On their own k-mesh, these sums have 0.45 states per eV and atom at the Fermi level.", "The resistivity times λ is 27.4 × 10⁻¹⁶ Ω m² in the ab plane and 35.3 along c, with a harmonic mean of 29.6."]}, "run_times": {"this_property": ["r²SCAN single point with band energies, 11 runs (20 atoms, 256 k-points, spin-polarised): from 61 s (bands at 30 k-points) to 5.1 min (bands at 320 k-points) on 16 vCPUs (AMD EPYC), summing to 39 min.", "BoltzTraP2, band interpolation and Boltzmann transport, 5 runs (20 atoms): from 3 s (12 bands, 30 irreducible k-points) to 10 s (14 bands, 957 irreducible k-points) on 4 vCPUs (AMD EPYC), summing to 25 s.", "Together these used 10 vCPU-hours."]}}